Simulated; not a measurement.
{"material": "amorphous Al₆₁Zr₃₁Hf₈ oxide", "nominal_atomic_percent": {"Al": 22.63, "Hf": 2.97, "O": 62.89, "Zr": 11.5}, "how_its_cells_were_made": "The learned potential PET-MAD-S 1.6 cooled 6 melts of about 98 atoms (starting temperature 3300 to 4200 K) at 73 to 92 K/ps, with its pressure corrected to DFT's, to 45% of their starting temperature, and then to 300 K in a few ps. VASP, in r²SCAN+rVV10 without spin, then relaxed each glass's atoms and volume at 0 K. Springs kept the hot anions from pairing. So fast a quench leaves more disorder than a real glass has, and the composition may really crystallise or unmix.", "cell": "Number 1 of 6. One cell's values scatter about the glass's.", "atoms_in_the_cell": {"Al": 22, "Hf": 3, "O": 61, "Zr": 11}, "structure": {"method": "A learned potential's quench, last relaxed in r²SCAN+rVV10 by our DFT code.", "cubic_cell_side_angstrom": 10.351, "positions_angstrom": {"Al": [[6.52, 5.75, 9.34], [0.34, 4.66, 8.58], [4.49, 2.9, 3.08], [2.32, 2.52, 7.01], [2.86, 7.82, 4.42], [5.66, 2.92, 7.7], [1.86, 1.9, 9.67], [8.19, 8.16, 0.09], [6.79, 0.21, 8.55], [0.05, 9.18, 2.81], [9.38, 9.13, 8.09], [8.89, 3.56, 3.1], [5.67, 5.3, 1.53], [1.14, 4.61, 1.08], [2.55, 9.52, 1.47], [6.5, 3.68, 4.53], [8.87, 5.38, 0.41], [7.79, 9.05, 5.24], [4.59, 0.79, 10.3], [9.28, 2.05, 8.7], [0.97, 7.68, 10.22], [3.9, 4.35, 5.8]], "Hf": [[8.17, 6.59, 3.36], [5.29, 8.33, 2.67], [2.12, 0.52, 4.31]], "O": [[4.01, 8.34, 7.39], [0.12, 1.33, 9.85], [0.68, 8.54, 7.55], [7.38, 6.32, 5.55], [9.2, 10.15, 1.91], [9.87, 7.84, 3.91], [1.17, 8.31, 1.52], [9.42, 3.03, 7.18], [4.55, 7.5, 4.46], [8.91, 8.45, 6.42], [6.47, 4.1, 8.78], [8.44, 3.0, 4.82], [1.88, 8.82, 5.49], [2.18, 3.92, 5.68], [5.04, 3.68, 1.61], [10.18, 5.69, 7.19], [6.88, 8.97, 1.2], [4.12, 2.9, 6.81], [1.3, 0.29, 2.29], [8.77, 6.96, 1.48], [7.76, 9.17, 8.88], [6.14, 6.53, 2.61], [2.17, 5.04, 2.4], [6.25, 9.16, 6.08], [5.11, 6.19, 0.09], [1.59, 3.39, 8.43], [5.82, 1.16, 1.19], [7.87, 0.4, 4.74], [3.08, 2.03, 3.51], [6.32, 1.28, 7.19], [1.27, 1.52, 5.93], [8.27, 2.24, 1.92], [9.38, 3.95, 9.57], [5.24, 9.92, 9.23], [0.08, 10.34, 4.35], [9.34, 0.54, 7.52], [5.01, 2.24, 9.37], [7.71, 1.55, 9.42], [4.74, 4.25, 4.26], [8.11, 6.5, 9.54], [9.69, 5.29, 4.56], [7.36, 8.41, 3.68], [9.86, 8.5, 9.77], [2.91, 0.63, 0.36], [1.81, 6.45, 4.72], [9.8, 4.58, 1.8], [0.18, 2.76, 3.38], [7.18, 4.77, 0.72], [2.48, 1.08, 8.18], [4.21, 5.76, 6.65], [0.81, 5.81, 10.08], [6.56, 3.85, 6.29], [1.52, 2.94, 0.76], [5.94, 2.12, 3.9], [3.02, 9.14, 3.23], [5.54, 10.1, 3.48], [4.11, 8.67, 1.04], [5.97, 7.03, 8.27], [3.63, 0.25, 5.76], [7.45, 4.59, 3.32], [2.44, 8.29, 9.41]], "Zr": [[2.46, 9.51, 7.4], [5.54, 7.12, 6.3], [5.53, 0.6, 5.39], [10.32, 1.62, 1.55], [9.54, 1.37, 5.62], [8.55, 4.64, 6.22], [6.62, 2.85, 0.23], [1.26, 4.56, 4.04], [7.27, 0.29, 2.45], [4.49, 7.98, 9.42], [0.27, 7.41, 5.85]]}}, "density": {"method": "The volume that VASP's r²SCAN+rVV10 gave after the learned potential's quench.", "known_error": "It was 4% from the measured density (root mean square) in 45 oxide glasses and dense films.", "g_per_cm3": 4.65}, "thermal_conductivity": {"method": "Calculated by the harmonic theory of Allen and Feldman, in r²SCAN+rVV10 without spin, by our plane-wave PAW DFT code. That relaxed the cell's atoms again at its volume, to 0.003 eV/Å, and found its force constants by perturbation theory, at 500 eV and Γ. They were interpolated to 4×4×4 wavevectors, with the long-ranged forces of the Born charges. A mode's diffusivity sums its couplings to the others by the heat flux, and we gave that sum's delta function a Gaussian's standard deviation of 1.4 meV, which is four spacings of the lower half of the modes. The modes have Bose–Einstein statistics, and the structure is frozen at every temperature. Anharmonicity, the long free paths of sound waves, any electrons' heat and a film's interfaces are left out.", "known_error": "It usually reads low, and it failed its check on films. For about 55 bulk oxide glasses at room temperature, it gave a median 0.8 of the measured value, and 0.65 to 1.1 for eight in ten. About a quarter of those were measured as diffusivities, which we multiplied by our own heat capacities. For 19 oxide and nitride films the median was 0.8 too, but that range was 0.5 to 1.6, and it predicted the changes between one laboratory's films no better than assuming none. In–Zn and In–Ga–Zn oxides read 0.45 to 0.75, and no oxide of Hf or Zr could be checked. Other temperatures are nearly unchecked, and the cold values can be much lower still, as Si₃N₄'s was at 100 K.", "at_300_k_w_per_m_k": 1.1, "along_x_y_and_z_at_300_k_w_per_m_k": [1.04, 1.13, 1.14], "by_temperature_w_per_m_k": {"100 K": 0.454, "150 K": 0.689, "200 K": 0.871, "250 K": 1.0, "300 K": 1.1, "400 K": 1.23, "500 K": 1.3, "600 K": 1.34}}, "dielectric_response": {"method": "Perturbation theory in r²SCAN+rVV10 by our DFT code, on a shifted 2×2×2 mesh, with the ions' part from the harmonic modes at Γ. One soft mode can dominate that part in a cell.", "known_error": "These weren't themselves checked against measurements. In 356 oxide cells both constants were a median 2% above those of a method in VASP, whose static constant erred by about 25% against measured oxides. That one was 1.6 to 1.8 times too high for five of nine films with much La or Zr, and only 0.4 to 0.6 of the four highest measured constants, those of Nb₂O₅, SrTa₂O₆, LaLuO₃ and a bismuth borate.", "electronic_dielectric_constant": 3.61, "static_dielectric_constant": 14.8, "mean_born_charges_e": {"Al": 2.93, "Hf": 4.69, "O": -2.15, "Zr": 4.78}}, "run_times": ["r²SCAN+rVV10 relaxation, perturbation theory with a field and Allen–Feldman sums in our DFT code (97 atoms): 395 s on 16 vCPUs (AMD EPYC)."]}